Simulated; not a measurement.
{"formula": "PaTiCl6", "space_group": "C2/m", "property": "one free layer's structure and bands, and the energy to peel it off the crystal", "method": {"name": "r²SCAN+U+rVV10 (U = 1.4 eV on Ti), with HSE06 for the gap that is marked so", "program": "dft", "known_error": "Layers with moments or a Hubbard U are all but untested against measurement, and in our tests of r²SCAN+rVV10 on others its exfoliation energies lay within the wide scatter of measurements for three crystals and 35% under the one measurement for a fourth, the gaps of 11 monolayers were on average a fifth narrower than tunnelling spectra give on a substrate (which itself narrows them), and the ionisation energies of three dichalcogenides were within 0.15 eV of the usual values on a substrate, so that with the narrow gaps their affinities came out 0.4 to 0.6 eV too large, while wide-gap BN's ionisation energy was 1.5 eV too small. Those tests were all without HSE06."}, "notes": ["Here k is in the reciprocal vectors of the layer's cell.", "The f electrons may fill other orbitals in each run in HSE06 or with spin–orbit coupling, which isn't checked, so those gaps are less sure.", "The layer's gap and levels depend on the Hubbard U, and on the program: in our tests on three such layers, two programs' gaps differed by 0.03 to 0.5 eV.", "The layer's other figures leave out spin–orbit coupling.", "The free layer keeps the order of spins that it has within the crystal, and no other was tried.", "The shortest contact between the crystal's layers is Cl–Cl.", "The layer was relaxed with about 14 Å of vacuum between its images, keeping its symmetry, and wasn't tested for distortions or unstable vibrations. Its cell is converged to about 0.3% by its stress, with any steps made between relaxations in fixed cells.", "The space group and the ground state are the bulk crystal's, as are the sizes of the errors in the later notes, though their warnings about the method hold for the layer too.", "The remaining notes are on the crystal's structure and ground state.", "Few compounds of Pa have been made, so a missing competing phase is likelier than usual.", "A partly filled 5f shell has several states in r²SCAN, and a calculation can end in one that is up to 0.1 eV per atom above the lowest, with another gap and another ranking of the magnetic orders.", "r²SCAN puts the filled 5f levels of protactinium too high and the empty ones too low, so the real gap may be much wider than r²SCAN's, as it was by 1.5 to 2 eV in our tests of three dioxides.", "With spin–orbit coupling a gap in r²SCAN+U+rVV10 is usually too narrow, so it needn't be nearer the real one than the gap without.", "r²SCAN+U+rVV10 can choose the wrong magnetic order, or give one to a crystal that really has none."], "caution": "Some of these results are doubtful; see the notes after them.", "structure": {"free_layer": {"layer_group_in_its_standard_setting": "cmmm", "cell": {"a": 6.417, "b": 6.418, "gamma": 108.06}, "columns": ["element", "x", "y", "height_Å", "moment_within_its_sphere_μB"], "atoms": [["Pa", 0.0, 0.0, 0.0, 1.0], ["Ti", 0.5, 0.5, 0.0, 1.49], ["Cl", 0.2601, 0.2611, -1.795, -0.01], ["Cl", 0.7399, 0.7389, -1.795, -0.01], ["Cl", 0.2557, 0.7457, 0.0, -0.01], ["Cl", 0.7443, 0.2543, 0.0, -0.01], ["Cl", 0.2601, 0.2611, 1.795, -0.01], ["Cl", 0.7399, 0.7389, 1.795, -0.01]], "relaxed_in": "r²SCAN+U+rVV10 (U = 1.4 eV on Ti)"}, "bulk_crystal": {"cell": {"a": 6.427, "b": 11.002, "c": 6.419, "beta": 107.82}, "sites": [["Pa", "2a", 0, 0, 0], ["Ti", "2d", 0, 0.5, 0.5], ["Cl", "4i", 0.2527, 0, 0.7426], ["Cl", "8j", 0.237, 0.3376, 0.741]], "relaxed_in": "r²SCAN+U+rVV10 (U = 1.4 eV on Ti)", "starting_structure": "a calculated one from the Alexandria database"}}, "values": {"exfoliation_energy_meV_per_Å2": 12.9, "exfoliation_energy_meV_per_atom": 63, "layer_band_gap_eV": 1.15, "layer_gap_is_direct": null, "layer_least_direct_gap_within_one_spin_eV": 1.16, "layer_least_direct_gap_at": "k = (0, 0.5)", "layer_band_gap_hse06_eV": 2.32, "layer_band_gap_with_spin_orbit_eV": 0.96, "layer_ionisation_energy_eV": 5.32, "layer_electron_affinity_eV": 4.17, "layer_magnetic_order": "ferromagnetic", "layer_net_moment_μB_per_formula_unit": 3.0, "layer_thickness_between_outermost_nuclei_Å": 3.59, "layer_strain_when_freed_percent": {"least": -0.4, "greatest": 0.1}, "layer_spacing_in_the_crystal_Å": 5.5, "shortest_contact_between_layers_Å": 3.69}, "ground_state": {"method": "r²SCAN+U+rVV10", "program": "dft", "energy_above_hull_meV_per_atom": 33, "magnetic_order": "ferromagnetic", "kind_of_order_is_decided_in_this_method": false}, "notes_on_the_results": {"notes": ["The layer's gap comes out indirect, with its valence top at k = (0.5, 0) and its conduction bottom at a point near k = (0.24, −0.29), but by under 0.1 eV, too little for the method to settle.", "In HSE06, by the DFT code, at the same positions and without spin–orbit coupling, the layer's gap is 2.32 eV. That is from a start with the d or f orbitals filled another way, which ends 8 meV per atom below the usual start, with no atom moved. The crystal's gap in HSE06 is 2.25 eV.", "In the DFT code's r²SCAN+U+rVV10, the layer's gap is 0.96 eV with spin–orbit coupling and 1.15 eV without. The run with the coupling was started with the spins along the layer's normal.", "The layer keeps about the crystal's gap, which suggests that its f electrons fill the same orbitals. If they don't, the exfoliation energy may be far off.", "Its electrons with a Hubbard U keep the orbitals that they fill in the crystal.", "The remaining notes are on the crystal's structure and ground state.", "The ground state's moments on protactinium are the spins alone, without the orbital moments that spin–orbit coupling brings. The real moments on protactinium, and their order, may be quite different, or they may vanish.", "The magnetic order is undecided, since the lowest states are too close to rank with confidence."]}, "run_times": {"this_property": ["r²SCAN+U+rVV10 single point, 3 runs (8 atoms, spin-polarised): from 58 s (80 k-points) to 11 min (16 k-points, cell with vacuum) on 4 vCPUs, summing to 17 min.", "r²SCAN+U+rVV10 single point, 2 runs (8 atoms, 80 k-points, spin-polarised): 18 to 26 s each on 16 vCPUs (Intel Xeon).", "r²SCAN+U+rVV10 relaxation in a fixed cell, 5 runs (8 atoms, 16 k-points, spin-polarised, cell with vacuum): from 2.3 min (3 steps) to 4.5 min (4 steps) on 16 vCPUs, summing to 16 min.", "r²SCAN+U+rVV10 single point with band energies, 7 runs (8 atoms, spin-polarised, cell with vacuum): from 1.8 min (16 k-points, bands at 30 k-points) to 5.1 min (16 k-points, bands at 164 k-points) on 16 vCPUs, summing to 21 min.", "HSE06 single point with band energies, 2 runs (8 atoms, 16 k-points, bands at 9 k-points, spin-polarised, cell with vacuum): 6.3 to 12 min each on 32 vCPUs (Intel Xeon).", "HSE06 single point with band energies, 2 runs (8 atoms, 36 k-points, bands at 5 k-points, spin-polarised): 82 s to 2.5 min each on 16 vCPUs.", "PBEsol+U single point, 4 runs (8 atoms, spin-polarised): from 8 s (18 k-points) to 36 s (9 k-points, cell with vacuum) on 4 vCPUs (Intel Xeon), summing to 71 s.", "PBEsol+U single point (8 atoms, 9 k-points, spin-polarised, cell with vacuum): 55 s on 16 vCPUs (Intel Xeon).", "PBEsol+U search for the lowest filling of the orbitals, 2 runs (8 atoms, spin-polarised, light settings): 20 s (18 k-points) and 5.3 min (9 k-points, cell with vacuum) on 4 vCPUs (Intel Xeon).", "r²SCAN+U+rVV10+SOC single point with band energies, 2 runs (8 atoms, 9 k-points, cell with vacuum): 4.9 min (bands at 19 k-points) and 8.5 min (with a search for the band edges over many further k-points) on 16 vCPUs (Intel Xeon).", "Together these used 26 vCPU-hours."]}}